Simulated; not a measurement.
{"formula": "Mg2ZnN2", "space_group": "I4/mmm", "property": "point defect", "of": {"defect": "interstitial N"}, "method": {"name": "r²SCAN supercell at one k-point, searched from several starting structures in PBEsol, relaxed in VASP, given its energies by single points in our DFT code, corrected for its size, and set against HSE06's band edges", "program": "VASP 6.6.1 for the supercells' structures, with our DFT code for their energies, our DFT code for the band edges and the permittivity, and pydefect 0.10.1 for the correction", "known_error": "This sort of defect wasn't checked systematically, but donors' levels deeper than 0.1 eV were 0.4 eV from measured ones on average, and anion vacancies' 0.6 eV; formation energies were 0.5 eV off for Schottky and Frenkel pairs, nearly all in halides, and a like calculation of neutral oxygen vacancies was 0.8 eV off. All those tests but the oxygen vacancies' had VASP's energies for the supercells, and not our DFT code's. The cells weren't relaxed again in our DFT code, which would usually change the energies only slightly. A capture's relaxation and emission peak are more sensitive to that."}, "notes": ["Charges from +1 to −3 were calculated, in a supercell of 65 atoms whose images lie 10.0 Å apart. There, at one mean-value k-point, away from Γ, VASP relaxed 18 defect structures with PBEsol, and then, with r²SCAN, the best at each charge that the defect held. A relaxation stops, often at its first step in the second functional, once it is predicted to gain under 4 meV more in the first or 8 meV in the second, and that gain is counted. One that runs out of steps may have up to 50 meV left. The size correction (after Kumagai and Oba) uses a static permittivity of 11.7 to 12.7 by axis.", "Each charge's spin was chosen at a k-point that splits degenerate levels, and in PBEsol unless another came close there, so a higher one may be the true one. Only its likeliest places were calculated, so a lower one may have been missed. Only the nearest neighbours are listed, so longer bonds may be left out."], "caution": "Some of these results are doubtful; see the notes after them.", "values": {"host_band_gap_eV": 1.33, "stable_charges": null, "transition_levels": [{"charges": "+1/0", "above_valence_band_eV": 0.74, "below_conduction_band_eV": 0.59}, {"charges": "0/-1", "above_valence_band_eV": null, "below_conduction_band_eV": null}, {"charges": "-1/-3", "above_valence_band_eV": null, "below_conduction_band_eV": null}], "formation_energy_with_fermi_level_at_valence_band_top_eV": {"+1": 2.25, "0": 3.0, "-1": null, "-3": 6.46}, "formation_energy_with_fermi_level_in_mid_gap_eV": null, "growth_for_these_energies": {"chemical_potentials_from_elements_at_0_K_eV": {"N": -0.31}, "in_equilibrium_with": ["the phases into which the crystal would decompose, in its place", "elemental Zn", "solid Mg₃N₂ from the Materials Project", "solid Mg₅Zn₄N₆ from our own calculations"]}, "unpaired_electrons": {"+1": 0, "0": 1, "-1": 0, "-3": 0}, "capture_of_a_carrier": {"charge_before": 0, "captures": "hole", "zero_phonon_line_eV": 0.74, "relaxation_energy_eV": null, "mean_phonon_energy_meV": null, "huang_rhys_factor": null, "classical_barrier_to_nonradiative_capture_eV": null, "emission_peak_if_radiative_eV": null, "emission_width_at_300_K_eV": null}}, "structure": {"cell": {"a": 3.128, "c": 12.132}, "sites": [["Mg", "4e", 0, 0, 0.3277], ["Zn", "2a", 0, 0, 0], ["N", "4e", 0, 0, 0.1504]], "relaxed_in": "r²SCAN", "starting_structure": "a calculated one, made by putting other elements into a structure from the Materials Project or the Crystallography Open Database and relaxing it with the learned potential PET-OMat"}, "ground_state": {"method": "r²SCAN", "program": "our DFT code", "energy_above_hull_meV_per_atom": 62, "magnetic_order": "none"}, "notes_on_the_results": {"notes": ["Aligned by the mean electrostatic potential, HSE06's valence-band top lies 0.57 eV below r²SCAN's, and its conduction-band bottom 0.01 eV above r²SCAN's, whose gap is 0.75 eV with the supercell's settings. Unless it is said below, a deep level stays put while those edges move, so its depth changes by that edge's shift.", "The formation energies and levels are from single points in our DFT code with r²SCAN, at the same k-point, on the structures that VASP relaxed: the perfect cell's and the defect's at charges of +1, 0, −1 and −3. The elements' energies are our DFT code's too, as the chemical potentials are. The structures, the spins, the orbitals that decide which states count and the relaxation that follows a capture are VASP's. So are r²SCAN's own gap and band edges above.", "At a charge of −3, it has 2 Mg at 2.01 Å and 4 Zn at 2.02 Å. At a charge of 0, with one unpaired electron and 78% of the atoms' spin on two N, it has 1 N at 1.29 Å. At a charge of +1, it has 1 N at 1.24 Å.", "At a charge of −1 it or the atoms near it can rearrange, but the best such structure that was found misses being stable by 0.12 eV where it comes nearest: it has 1 N at 1.31 Å.", "By these energies the crystal can't form from N₂ at 1000 K and 1 bar (−1.03 eV for N), so, of the growths that its competing phases allow, the one that needs the least of that gas is taken, whether or not it is the best. These energies put the crystal 45 meV per atom above its competing phases of other formulas, so it is taken as level with them, which narrows the chemical potentials' range or fixes them. From its element at 0 K, whatever else that would form, it costs 0.31 eV less.", "At a charge of 0 the defect can capture a hole from the valence-band top, which frees 0.74 eV. The energy that the atoms then give to phonons is uncertain, since before they move the captured carrier may lie partly in a band, so it isn't given, and nor is what follows from it. Any error in HSE06's gap passes into these energies.", "Not every starting structure settled in the search for a distortion that traps an electron at a charge of +1, so a lower state at a charge of 0 may have been missed.", "These further numbers aren't settled. By r²SCAN's own states, at +1, 0, −1 and −3, (0/−3) lies 0.18 eV below the conduction-band bottom. At a charge of 0 the search for a trapped electron found one that is bound by 0.75 eV, but its level reached the gap's other edge, where this method can't follow it. The distortion that traps the electron costs 0.48 eV, so that its light would peak at 0.09 eV. With a calculated band mass of 0.86 free-electron masses, a hydrogen-like model would bind the hole at a charge of −2 by roughly 0.69 eV, though it doesn't hold for so tight an orbit.", "The closed shell at a charge of −1 came out unstable beside a stable open one, from whose structure it wasn't started. So a lower form or spin of it may have been missed, and its energy and levels aren't settled. That charge may be the lowest in mid-gap, so the energy there isn't settled. A charge of −2 may be stable too, since there is only a bound on its energy.", "These numbers aren't settled, and are only for information. The charges that came out stable are +1, 0 and −3. With the Fermi level at the valence-band top, the formation energy came out at 4.27 eV at a charge of −1. Counted from the valence-band top, the runs put the level (0/−3) at 1.15 eV. In mid-gap the formation energy came out at 2.92 eV.", "The remaining notes are on the crystal's structure and ground state.", "The crystal lies 62 meV per atom above another structure of this formula, one from our own calculations in space group I4/mmm too but with its atoms arranged differently.", "At its size, the gap in r²SCAN is typically 20 to 40% too narrow, by our tests, and can be under half the real one."]}, "run_times": {"this_property": ["Our DFT code, r²SCAN single point (5 atoms, 144 k-points): 3 s on 4 vCPUs (Intel Xeon Platinum 8488C).", "Our DFT code, HSE06 single point with band energies (5 atoms, 243 k-points, bands at 2 k-points): 17 s on 16 vCPUs (Intel Xeon).", "Our DFT code, r²SCAN single point with band energies (5 atoms, 486 k-points, bands at 4 k-points): 3 s on 4 vCPUs (Intel Xeon 6975P-C).", "Our DFT code, r²SCAN DFPT Γ-point phonons, permittivity and Born charges with their ground state (5 atoms, 400 k-points, further k-points of its own for the field's response): 14 s on 16 vCPUs (AMD EPYC).", "pydefect, finite-size charge corrections, 26 runs: 1 to 4 s each on 4 vCPUs (AMD EPYC), summing to 62 s.", "Our DFT code, r²SCAN single point, 5 runs (1 k-point): from 14 s (66 atoms, charged cell) to 27 s (66 atoms, spin-polarised) on 4 vCPUs (Intel Xeon), summing to 88 s.", "Its runs, timed or not, include those on the perfect crystal, and any on an element, but not those behind its hull of competing phases."]}}